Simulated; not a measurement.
{"formula": "La2O3", "space_group": "P-3m1", "property": "point defect", "of": {"defect": "C on O's site", "site": ["O", "1a", 0, 0, 0]}, "method": {"name": "r²SCAN supercell at one k-point, searched from several starting structures in PBEsol, corrected for its size, and set against HSE06's band edges", "program": "VASP 6.6.1, with our DFT code for the band edges and the permittivity, and pydefect 0.10.1 for the correction", "known_error": "Twenty-four acceptors' levels were 0.26 eV from measured ones on average, and mostly too deep; formation energies were 0.5 eV off for Schottky and Frenkel pairs, nearly all in halides, and a like calculation of neutral oxygen vacancies was 0.8 eV off."}, "notes": ["The remaining notes are on the crystal's structure and ground state.", "The gap in r²SCAN is typically 20 to 30% too narrow, by our tests."], "caution": "Some of these results are doubtful; see the notes after them.", "structure": {"cell": {"a": 3.935, "c": 6.126}, "sites": [["La", "2d", "1/3", "2/3", 0.2461], ["O", "1a", 0, 0, 0], ["O", "2d", "1/3", "2/3", 0.6461]], "relaxed_in": "r²SCAN", "starting_structure": "a calculated one from the Materials Project"}, "values": {"stable_charges": null, "transition_levels": null, "formation_energy_with_fermi_level_at_valence_band_top_eV": null, "formation_energy_with_fermi_level_in_mid_gap_eV": null}, "ground_state": {"method": "r²SCAN", "program": "our DFT code", "energy_above_hull_meV_per_atom": 0, "magnetic_order": "none"}, "notes_on_the_results": {"notes": ["Charges from +4 to −2 were calculated, in a supercell of 60 atoms whose images lie 10.0 Å apart. There, at one mean-value k-point, away from Γ, VASP relaxed 54 defect structures with PBEsol, and then, with r²SCAN, the best at each charge that the defect held. A relaxation stops, often at its first step in the second functional, once it is predicted to gain under 4 meV more in the first or 8 meV in the second, and that gain is counted. One that runs out of steps may have up to 50 meV left. The size correction (after Kumagai and Oba) uses a static permittivity of 26 to 27 by axis. Each of two sites of O had its own search through the charges. The numbers here are for the site O1, on which the defect costs least in PBEsol at a charge of −2.", "The band edges are HSE06's, by our DFT code, 5.3 eV apart. Aligned by the mean electrostatic potential, HSE06's valence-band top lies 0.69 eV below r²SCAN's, and its conduction-band bottom 0.36 eV above r²SCAN's, whose gap is 4.24 eV with the supercell's settings. Unless it is said below, a deep level stays put while those edges move, so its depth changes by that edge's shift.", "The defect's levels aren't settled, since at a charge of +4 a run didn't finish or didn't settle.", "The study goes on without counting those runs of the defect, so none of the numbers below is settled. As the Fermi level rises through the gap, the defect's charge goes from +4 to +2, then 0, then −1, then −2. (+4/+2) lies 2.45 eV above the valence-band top and 2.84 eV below the conduction-band bottom. It takes more than one electron at once (negative U), and there the charge +3 lies 0.16 eV higher. (+2/0) lies 2.87 eV above the valence-band top and 2.42 eV below the conduction-band bottom. It takes more than one electron at once (negative U), and there the charge +1 lies 0.14 eV higher. (0/−1) lies 3.01 eV above the valence-band top and 2.28 eV below the conduction-band bottom. (−1/−2) lies 3.63 eV above the valence-band top and 1.66 eV below the conduction-band bottom.", "At a charge of −2, it has 6 La at 2.67 Å and 6 O at 3.23 Å, where O had 6 La at 2.73 Å and 6 O at 3.14 Å. At a charge of −1, with one unpaired electron and 68% of the atoms' spin on one C, it has 6 La at 2.73 Å and 6 O at 3.19 Å, where O had 6 La at 2.73 Å and 6 O at 3.14 Å. At a charge of 0, with two unpaired electrons and 70% of the atoms' spin on one C, it has 6 La at 2.78 Å and 6 O at 3.12 to 3.18 Å, where O had 6 La at 2.73 Å and 6 O at 3.14 Å. At a charge of +2, with two unpaired electrons and 54% of the atoms' spin on one C, it has 6 O at 1.32 to 3.16 Å and 5 La at 2.78 to 2.92 Å, where O had 6 La at 2.73 Å and 6 O at 3.14 Å (of which 1 La is now 3.00 Å away), and one O atom has moved 1.9 Å towards the defect's site. At a charge of +4, it has 6 O at 1.31 to 3.33 Å and 3 La at 2.73 to 2.93 Å, where O had 6 La at 2.73 Å and 6 O at 3.14 Å (of which 3 La are now 3.06 to 3.27 Å away), and lies 0.4 Å off the site, and 2 O atoms have moved 1.7 to 1.8 Å towards the defect's site.", "Formation energy, not settled: 2.26 eV with the Fermi level in mid-gap (−7.92 eV at the valence-band top and −1.23 eV at the conduction-band bottom), under the conditions of growth that favour the defect most, with chemical potentials, counted from the elements at 0 K, of −0.39 eV for C and −5.99 eV for O, in equilibrium with solid La₄C₇ (structure by analogy) and solid La₃CO₂ (structure by analogy). Where the energy is below zero, the defect would form until it had moved the Fermi level.", "At a charge of +4 the defect can capture an electron from the conduction-band bottom, which frees 2.68 eV. Its luminescence isn't settled, since its levels aren't, so these numbers are only for information. The atoms then move, by 3.0 amu^½ Å in mass-weighted distance, and give 1.26 eV to phonons, so the emission peaks at 1.42 eV. Of that relaxation, 0.39 eV is the correction for the cell's size, mostly for the ions' polarisation beyond it. The motion and its forces are only those within the cell. By the forces that set off that motion, the phonons' mean energy is 84 meV, and so the Huang–Rhys factor is 15. That makes the band 0.77 eV wide at half its height in the cold, and 0.80 eV at 300 K. The two states' parabolas cross 0.40 eV up, which is the classical barrier to capture without light. Any error in HSE06's gap passes into these energies. This capture is at the level (+4/+3), 2.60 eV above the valence-band top and 2.68 eV below the conduction-band bottom. That isn't among the levels above, since the state at a charge of +3 misses being stable by 0.16 eV where it comes nearest. In that state, with one unpaired electron and 54% of the atoms' spin on one C, it has 6 O at 1.40 to 3.26 Å and 4 La at 2.73 to 2.92 Å, where O had 6 La at 2.73 Å and 6 O at 3.14 Å (of which 2 La are now 2.98 to 3.08 Å away), and 2 O atoms have moved 1.7 to 1.8 Å towards the defect's site.", "At a charge of +4 at least one starting structure didn't settle, or rearranged the whole cell, and is left out. Much of the conduction-band bottom lies on La, whose 4f levels r²SCAN misplaces, so the defect's levels are less sure than usual.", "The levels on the other site are only for information, and are from r²SCAN's energies, counted from HSE06's valence-band top. On O2 it costs 0.19 eV less in mid-gap, and has (+4/−1) at 2.95 eV; (−1/−2) at 3.28 eV.", "No charge more positive than +4 was calculated, though it may reach one, so a level may be missing, and the formation energy too high. Each charge's spin was chosen in PBEsol, at a k-point that splits degenerate levels, so a higher one may be the true one. Only the nearest neighbours are listed, so longer bonds may be left out. An element's sites are numbered in the order in which the structure lists them."]}, "run_times": {"this_property": ["Our DFT code, r²SCAN single point (5 atoms, 144 k-points): 5 s on 4 vCPUs (AMD EPYC).", "Our DFT code, HSE06 single point with band energies (5 atoms, 75 k-points, bands at 7 k-points): 27 s on 16 vCPUs (AMD EPYC).", "Our DFT code, r²SCAN single point with band energies (5 atoms, 288 k-points, bands at 4 k-points): 5 s on 4 vCPUs (AMD EPYC).", "Our DFT code, r²SCAN DFPT Γ-point phonons, permittivity and Born charges with their ground state (5 atoms, 144 k-points, further k-points of its own for the field's response): 17 s on 4 vCPUs (AMD EPYC).", "pydefect, finite-size charge corrections, 56 runs: 2 to 3 s each on 4 vCPUs, summing to 2.0 min.", "Its runs, timed or not, include those on the perfect crystal, and any on an element, but not those behind its hull of competing phases."]}}